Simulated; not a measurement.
{"formula": "Rb3Cu2Cl7", "space_group": "Ccce", "property": "band gap and magnetic moments under pressure", "method": {"name": "r²SCAN+rVV10, from cells of slightly less and more volume with the shape and atoms relaxed, at 0 K", "program": "dft", "known_error": "In our tests of r²SCAN on nine mostly stiff crystals without moments, the gap's dE/d ln V was on average 1.0 eV from the measured one and its dE/dP 7 meV per GPa, though a soft crystal's error per GPa can be many times that, and those tests say nothing of a magnet's slopes."}, "notes": ["The remaining notes are on the crystal's structure and ground state.", "Without a U, the gap in r²SCAN+rVV10 of a compound with moments on an open d shell can be several times too narrow.", "r²SCAN+rVV10 can choose the wrong magnetic order, or give one to a crystal that really has none."], "values": {"gap_slope_with_pressure_meV_per_GPa": -170, "gap_slope_with_log_volume_eV": 3.82, "least_direct_gap_slope_with_log_volume_eV": 2.97, "log_moment_slope_with_log_volume": 0.39, "hydrostatic_bulk_modulus_GPa": 22.5}, "structure": {"origin_choice": 2, "cell": {"a": 7.052, "b": 24.9, "c": 7.052}, "sites": [["Rb", "4a", 0, 0.25, 0.25], ["Rb", "8f", 0, 0.0703, 0.25], ["Cu", "8f", 0, 0.6543, 0.25], ["Cl", "4b", 0, 0.25, 0.75], ["Cl", "8f", 0, 0.5603, 0.25], ["Cl", "16i", 0.2255, 0.1572, 0.5245]], "relaxed_in": "r²SCAN+rVV10", "starting_structure": "a measured one from the Crystallography Open Database"}, "ground_state": {"method": "r²SCAN+rVV10", "program": "dft", "energy_above_hull_meV_per_atom": 0, "band_gap_eV": 0.63, "magnetic_order": "antiferromagnetic"}, "notes_on_the_results": {"notes": ["With 2% less and more volume (steps of 0.02 in ln V), and the shape and atoms relaxed, in the same magnetic order, the pressure changes by +0.48 and −0.42 GPa, which is a bulk modulus of 22.5 GPa. Each 1% of volume changes a by 0.41%, b by 0.19% and c by 0.41%.", "The r²SCAN+rVV10 gap changes by −79 meV when squeezed and by +73 meV when stretched, so dE/d ln V is 3.82 eV and dE/dP is −169.8 meV per GPa.", "The least direct gap changes by −61 meV when squeezed and by +57 meV when stretched, so its dE/d ln V is 2.97 eV and its dE/dP is −131.7 meV per GPa.", "The integral of the spin density's size, which is 0.15 μB per atom, changes by −0.84% when squeezed and by +0.72% when stretched, so d ln m/d ln V is 0.39."]}, "run_times": {"this_property": ["r²SCAN+rVV10 relaxation in a fixed cell, 6 runs (24 atoms, 64 k-points, spin-polarised): from 40 s (1 step) to 2.4 min (4 steps) on 16 vCPUs (AMD EPYC), summing to 7.6 min.", "r²SCAN+rVV10 single point with band energies, 3 runs (24 atoms, 64 k-points, spin-polarised): from 34 s (bands at 19 k-points) to 48 s (bands at 25 k-points) on 16 vCPUs, summing to 2.0 min.", "Together these used 2.6 vCPU-hours."]}}